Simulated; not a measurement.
{"formula": "C7H4N2O2Se", "space_group": "P2_1", "property": "relaxed structure and formation energy", "method": {"name": "r²SCAN+rVV10", "program": "dft", "known_error": "On molecular and organic crystals with hydrogen in our tests, none with a Hubbard U, it put 14 formation energies 0.1 eV per atom below their measured enthalpies, and made volumes 5% too small, on average. Its competing phases and elements may have used any of our builds. Put on one zero, their energies agreed within 0.13 meV per atom in nine of ten, but about one magnetic run in fifty ended in another state."}, "notes": ["The hull is built from a list of measured and predicted phases of these elements, in the same method. Most of those were relaxed by a learned potential and then loosely by DFT, which in a few left the potential's cell as it was.", "The formation energy leaves out zero-point energy, which matters with so much hydrogen.", "The cohesive energy is relative to free atoms, and not to free molecules.", "An organic compound can lie far above the hull and still keep, since its bonds change only over high barriers.", "The groups are judged by their atoms' distances, and leave out bonds to metals.", "A label such as C1 counts that element's sites, in the structure's order.", "The formation energy is relative to graphite, H₂ molecules, O₂ molecules, N₂ molecules and trigonal Se.", "Our list of phases has no other structure of this formula, so none was compared."], "caution": "Some of these results are doubtful; see the notes after them.", "structure": {"cell": {"a": 3.828, "b": 6.843, "c": 14.364, "beta": 98.74}, "sites": [["C", "2a", -0.0223, -0.001, 0.2552], ["C", "2a", -0.0067, 1, 0.1589], ["C", "2a", 0.1066, 0.8429, 0.3119], ["C", "2a", 0.1418, 0.8432, 0.119], ["C", "2a", 0.2564, 0.6826, 0.2732], ["C", "2a", 0.2722, 0.6865, 0.1761], ["C", "2a", 0.324, 0.5548, 0.4594], ["H", "2a", 0.1126, 0.622, 0.8843], ["H", "2a", 0.1384, 0.6203, 0.7122], ["H", "2a", 0.0881, 0.8483, 0.3862], ["H", "2a", 0.1647, 0.8392, 0.0449], ["O", "2a", 0.4567, 0.5325, 0.0492], ["O", "2a", 0.4439, 0.8912, 0.8144], ["N", "2a", 0.2596, 0.6031, 0.5323], ["N", "2a", 0.4353, 0.5285, 0.1333], ["Se", "2a", 0.4404, 0.4612, 0.3462]], "relaxed_in": "r²SCAN+rVV10", "before_relaxation": {"source": "a measured one from the Crystallography Open Database", "space_group": "P2_1", "cell": {"a": 3.968, "b": 6.933, "c": 14.595, "beta": 94.47}, "sites": [["C", "2a", 0.0024, 0, 0.2562], ["C", "2a", 0.0085, 0.9935, 0.1617], ["C", "2a", 0.1316, 0.8509, 0.3115], ["C", "2a", 0.1484, 0.833, 0.122], ["C", "2a", 0.2733, 0.6888, 0.2734], ["C", "2a", 0.2773, 0.6864, 0.1779], ["C", "2a", 0.3282, 0.5723, 0.4575], ["H", "2a", 0.0792, 0.5946, 0.8746], ["H", "2a", 0.0906, 0.6069, 0.7167], ["H", "2a", 0.1236, 0.8592, 0.3749], ["H", "2a", 0.1548, 0.8249, 0.0586], ["O", "2a", 0.4184, 0.5175, 0.0499], ["O", "2a", 0.43, 0.8992, 0.8171], ["N", "2a", 0.2583, 0.6232, 0.5282], ["N", "2a", 0.4307, 0.5239, 0.1338], ["Se", "2a", 0.4516, 0.4772, 0.3463]]}}, "values": {"formation_energy_eV_per_atom": 0.082, "energy_above_hull_meV_per_atom": 512, "cohesive_energy_eV_per_atom": 5.0, "band_gap_eV": 1.99, "gap_is_direct": false, "least_direct_gap_eV": 2.09, "density_g_per_cm3": 2.03, "volume_Å3_per_atom": 11.62, "magnetic_order": "none", "covalent_groups_of_non_metals_per_formula_unit": {"C7H4N2O2Se": 1}, "dimensions_of_bonding": 0, "is_polar": true, "nearest_neighbours_Å": {"C–H": 1.08, "C–N": 1.16, "O–N": 1.22, "C–C": 1.38, "C–Se": 1.86}, "neighbours": {"C1, C2, C3 and C4": "1 H at 1.08 Å and 2 C at 1.38 to 1.40 Å (C–C–C 119 to 121°)", "C5": "2 C at 1.39 and 1.40 Å (118° apart) and 1 Se at 1.91 Å", "C6": "2 C at 1.40 Å and 1 N at 1.43 Å", "C7": "1 N at 1.16 Å and 1 Se at 1.86 Å (N–C–Se 176°)", "H1, H2, H3 and H4": "1 C at 1.08 Å", "O1 and O2": "1 N at 1.22 to 1.25 Å", "N1": "1 C at 1.16 Å", "N2": "2 O at 1.22 and 1.25 Å (122° apart) and 1 C at 1.43 Å", "Se": "2 C at 1.86 and 1.91 Å (95° apart)"}, "lowest_mixture_of_other_formulas": [{"formula": "C", "share_of_atoms": 0.391}, {"formula": "NH4HCO3", "space_group": "Pccn", "share_of_atoms": 0.312, "formation_energy_eV_per_atom": -0.965, "structure_is_from": "the Materials Project"}, {"formula": "NH4CH2O2N", "space_group": "Ibam", "share_of_atoms": 0.172, "formation_energy_eV_per_atom": -0.731, "structure_is_from": "the Materials Project"}, {"formula": "N2", "space_group": "P4_2/mnm", "share_of_atoms": 0.062, "formation_energy_eV_per_atom": -0.047, "structure_is_from": "the Materials Project"}, {"formula": "Se", "share_of_atoms": 0.062}], "energy_above_that_mixture_meV_per_atom": 512}, "measured": ["Measured at an unlisted temperature: a = 3.968 Å, b = 6.933 Å, c = 14.595 Å and β = 94.47° (Wang et al., Physical chemistry chemical physics : PCCP, 2018; COD 7230041). The relaxed volume is 7.1% smaller. In the measured cell, the relaxed fractional coordinates put every atom but H within 0.20 Å of its measured place, and every H within 0.29 Å. A measured place of H is often rough, above all where it was found with X-rays, which hardly see H and put it too near the atom that it is bonded to.", "Measured: volume 12.51 Å³/atom (273 K, diffraction)."], "notes_on_the_results": {"notes": ["DFT reaches this structure both by itself and after a learned potential has taken the relaxation's first steps. No distortion of lower symmetry was looked for, except any that an order of spins or orbitals brings, so the crystal may be unstable against one.", "Its volume ends 7% smaller than in the measured structure from which it began. The calculation leaves out thermal and zero-point expansion.", "The strongest bonds, judged by their lengths, form separate C₇H₄O₂N₂Se groups, and the shortest contact between those is H–O at 2.50 Å. Between atoms other than H it is N–Se at 3.12 Å.", "No moments survive from a start with parallel spins.", "The band gap is indirect, from Γ to the zone-boundary point k = (0.5, 0, −0.5). The least direct gap lies at a point near k = (0, 0.35, 0). Here k is in the reciprocal axes of the conventional cell.", "In our tests on crystals of molecules, so narrow a gap in r²SCAN+rVV10 was typically 25 to 40% narrower than HSE06's, which may itself be too narrow."]}, "run_times": {"relaxation_and_ground_state": ["The learned potential PET-MAD, first guess at the structure, which DFT may not use (32 atoms): 18 s on 4 vCPUs (AMD EPYC).", "r²SCAN+rVV10 single point, 2 runs (32 atoms, 24 k-points, spin-polarised): 9 to 20 s each on 16 vCPUs.", "r²SCAN+rVV10 relaxation, 5 runs (32 atoms): from 6 s (24 k-points, 2 steps) to 31 s (112 k-points, 2 steps) on 16 vCPUs (Intel Xeon), summing to 98 s.", "r²SCAN+rVV10 single point with band energies, 2 runs (32 atoms, 24 k-points): 16 s (bands at 30 k-points) and 21 s (bands at 85 k-points) on 16 vCPUs.", "Together these used 45 vCPU-minutes."]}}